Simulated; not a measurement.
{"material": "Cmcm TiSi₂(010) on Pm-3m ZrRu(110)", "family": "joints between two conductors", "design": {"substrate": "ZrRu", "film": "TiSi2 Cmcm", "fit": 1}, "method": "One abrupt interface between two stoichiometric slabs in vacuum, at 0 K, with the film strained to the substrate. Indices are on the axes of each space group's standard setting. Each crystal was relaxed beforehand in r²SCAN+rVV10 in VASP. The learned potential PET-MAD ranked its faces and endings, and with D3 chose the arrangement, and but for magnetic metals and some other magnets set the film's thinning and inner displacements and each slab's far face, which DFT holds as they are. r²SCAN+rVV10 in our DFT code (PAW, 480 eV, dipole correction) relaxed up to 6 Å on each side of the interface, and the same atoms of each slab alone, for up to three pairs of endings. The values are those of the pair with the highest work of separation less the cost of its two cuts, which is the potential's less what the bare slabs gain in DFT.", "check_against_measurements": {"summary": "The works were compared with published values for 30 pairs. The 6 pairs of solid elements, whose values rest on estimated surface energies, were 0.27 J/m² off (root mean square), but the 24 of a metal on a carbide, nitride or boride, mostly measured as liquid drops and then raised by 28% (the median by which the solid metals' calculated surface energies exceed their liquids' measured surface tensions), were 1.3 J/m² too high on average, and their differences hardly beat predicting none (1.15 against 1.26 J/m²). The work functions of 41 faces, nearly all of elements, were 0.31 eV off, and 0.11 eV too low on average. Works between other compounds, and the distance, are unchecked. About a fifth of the library was added after this comparison: most of its magnets, ordered alloys and semimetals, every crystal of over 24 atoms, and those with Pr, Nd or a noble gas.", "properties": {"work of separation": {"bar": "missed, with an error in a change of 1.18 J/m², against a bar of 0.45 and 1.44 for predicting no change", "least_change_taken_as_resolved": "1.45 J/m²"}, "contact potential": {"bar": "missed, with an error in a change of 0.41 eV, against a bar of 0.30 and 0.82 for predicting no change", "least_change_taken_as_resolved": "0.45 eV"}}}, "warnings": ["Nothing tests how far the two crystals would react in time, or whether this interface could be grown. Other faces, endings or oxygen contents can give very different values."], "substrate": {"formula": "ZrRu", "space_group": "Pm-3m", "lattice_lengths_A": [3.254, 3.254, 3.254], "face": "(110)", "cells_in_the_ending": 1, "outer_planes_before_relaxing": "ZrRu, ZrRu at 2.3 Å", "on_the_relaxed_bare_face": "each element's outermost atom lies at a depth of 0.0 Å for Zr and 0.2 Å for Ru", "bare_work_function_eV": 4.3}, "film": {"formula": "TiSi2", "space_group": "Cmcm", "lattice_lengths_A": [3.522, 13.501, 3.563], "face": "(010)", "cells_in_the_ending": 1, "outer_planes_before_relaxing": "Si₂, Ti at 2.0 Å, Si at 2.6 Å", "on_the_relaxed_bare_face": "each element's outermost atom lies at a depth of 0.0 Å for Si and 2.1 Å for Ti", "note": "The lattice lengths are the unstrained crystal's, and the bare levels the strained film's.", "bare_work_function_eV": 5.26}, "fit": "6 cells of TiSi₂(010) on 5 of ZrRu(110), with [201] along [1-1-2], in 74.9 Å² and 122 atoms; the film is strained by +2.4% and −2.9% in the plane and +0.4% along its normal", "values": {"work_of_separation_J_per_m2": 3.9, "shortest_distance_across_A": 2.4, "contact_potential_eV": 0.97}, "standard_errors": {"work_of_separation_J_per_m2": 0.14, "contact_potential_eV": 0.5, "shortest_distance_across_A": 0.02}, "definitions": {"work_of_separation_J_per_m2": "The energy to part the interface into two relaxed slabs, with the film still strained.", "shortest_distance_across_A": "The shortest distance between an atom of the substrate and one of the film.", "contact_potential_eV": "The film's work function less the substrate's, on the bare faces that join.", "standard_errors": "Rough allowances for tied endings, a field in a slab, charge in r²SCAN's bands or a semimetal's gap on the k-mesh. They aren't statistical, and leave out the method's own error."}, "search": ["the learned potential PET-MAD, with D3's dispersion, relaxed 30 placings of 3 pairs of endings, and has a work of separation of 4.29 J/m² for this one", "ZrRu ends, before relaxing and in one cell of its face, in ZrRu, ZrRu at 2.3 Å", "TiSi₂ ends, before relaxing and in one cell of its face, in Si₂, Ti at 2.0 Å, Si at 2.6 Å"], "other_endings": ["in the same DFT with TiSi₂ ending in Si, Ti at 0.6 Å, Si₂ at 2.6 Å, which ranks 0.11 J/m² behind: contact potential −0.04 eV and work of separation 3.61 J/m², with a bare work function of 4.25 eV for TiSi₂ and Si–Ru nearest across (its joined cell's furthest atom, of Si, moved 0.61 Å)", "in the same DFT with TiSi₂ ending in Ti, Si at 0.6 Å, Si at 2.2 Å, Ti at 2.8 Å, which ranks 0.25 J/m² behind: contact potential −0.42 eV and work of separation 3.59 J/m², with a bare work function of 3.87 eV for TiSi₂ and Si–Ru nearest across (its joined cell's furthest atom, of Si, moved 1.14 Å)", "another pair of endings ties with the first, in this ranking or in the potential's alone, so its values could have come first"], "bonding": "shortest distance across 2.40 Å (Si–Ru, the film's atom first); contacts within 1.17 times their covalent radii and 0.7 Å of both atoms' shortest: Si–Ru 17.4 per nm² at 2.40–2.92 Å, Si–Zr 21.4 per nm² at 2.63–3.23 Å", "structure": {"cell_A": [[-6.508, 4.602, 0.0], [-3.254, -9.204, 0.0], [0.0, 0.0, 35.84]], "symbols": "Zr Ru Zr Ru Zr Ru Zr Ru Zr Ru Zr Ru Zr Ru Zr Ru Zr Ru Zr Ru Zr Ru Zr Ru Zr Ru Zr Ru Zr Ru Zr Ru Zr Ru Zr Ru Zr Ru Zr Ru Zr Ru Zr Ru Zr Ru Zr Ru Zr Ru Ti Si Si Ti Si Si Ti Si Si Ti Si Si Ti Si Si Ti Si Si Ti Si Si Ti Si Si Ti Si Si Ti Si Si Ti Si Si Ti Si Si Ti Si Si Ti Si Si Ti Si Si Ti Si Si Ti Si Si Ti Si Si Ti Si Si Ti Si Si Ti Si Si Ti Si Si Ti Si Si Ti Si Si", "substrate_atoms": 50, "positions_from_the_learned_potential_A": [[-6.5, -4.6, 6.51], [-4.87, -2.3, 6.76], [-6.5, -2.3, 8.83], [-4.88, -4.6, 8.85], [-6.51, -4.6, 11.16], [-4.88, -2.3, 11.16], [-6.51, -2.31, 13.44], [-4.9, -4.63, 13.51], [-6.62, -4.58, 15.79], [-4.89, -2.37, 15.69], [-6.5, 0.0, 6.51], [-4.87, 2.3, 6.76], [-6.5, 2.3, 8.83], [-4.88, -0.0, 8.85], [-6.51, 0.0, 11.16], [-4.88, 2.3, 11.16], [-6.48, 2.33, 13.42], [-4.84, -0.02, 13.47], [-6.39, -0.0, 15.7], [-4.9, 2.28, 15.74], [-3.25, -4.6, 6.51], [-1.62, -2.3, 6.76], [-3.25, -2.3, 8.83], [-8.14, -0.0, 8.85], [-3.25, -4.6, 11.16], [-1.63, -2.3, 11.16], [-3.24, -2.32, 13.43], [-8.13, 0.01, 13.47], [-3.24, -4.53, 15.86], [-1.55, -2.32, 15.66], [-3.25, 0.0, 6.51], [-4.87, -6.91, 6.76], [-6.5, -6.9, 8.83], [-1.63, -0.0, 8.85], [-3.25, 0.0, 11.16], [-4.88, -6.9, 11.16], [-3.26, 2.28, 13.48], [-1.62, 0.01, 13.54], [-3.22, -0.13, 15.86], [-4.98, -6.9, 15.87], [-9.76, -4.6, 6.51], [-8.13, -2.3, 6.76], [-3.25, -6.9, 8.83], [-8.14, -4.6, 8.85], [-0.0, 0.0, 11.16], [-8.14, -2.3, 11.16], [-3.27, -6.88, 13.49], [-8.17, -4.58, 13.51], [-0.04, 0.03, 15.91], [-8.18, -2.18, 15.74], [-5.59, -7.47, 29.33], [-3.15, -0.56, 29.11], [-1.53, 0.2, 27.4], [-3.97, 0.97, 26.72], [-5.6, -7.47, 24.76], [-3.15, -0.56, 24.75], [-1.52, 0.2, 22.77], [-3.95, 0.96, 22.14], [-0.74, -1.28, 20.56], [-3.23, -0.54, 19.78], [-1.73, 0.67, 17.97], [-4.37, 1.14, 17.92], [-7.22, -4.4, 29.33], [-4.78, 2.5, 29.11], [-6.41, -5.93, 27.4], [-8.85, -5.17, 26.72], [-7.22, -4.4, 24.76], [-4.78, 2.51, 24.75], [-6.41, -5.93, 22.77], [-8.86, -5.16, 22.15], [-5.55, -7.51, 20.56], [-4.77, 2.47, 20.02], [-6.01, -6.02, 18.03], [-8.34, -5.49, 17.91], [-0.71, -1.33, 29.33], [-1.53, -3.63, 29.11], [-6.41, 1.74, 27.4], [-2.34, -2.1, 26.72], [-0.71, -1.33, 24.76], [-1.53, -3.63, 24.75], [-6.41, 1.74, 22.77], [-2.33, -2.07, 22.17], [-5.61, 0.18, 20.59], [-1.49, -3.6, 20.06], [-6.72, 1.85, 17.74], [-2.58, -2.2, 17.82], [-3.97, -2.86, 29.33], [-4.78, -5.17, 29.11], [-3.15, -4.4, 27.4], [-5.59, -3.63, 26.72], [-3.97, -2.86, 24.76], [-4.78, -5.16, 24.75], [-3.15, -4.4, 22.77], [-5.61, -3.62, 22.2], [-2.33, -5.96, 20.64], [-4.8, -5.15, 20.17], [-3.17, -4.44, 18.49], [-5.38, -3.64, 17.99], [-5.59, 0.2, 29.33], [-6.41, -2.1, 29.11], [-4.78, -1.33, 27.4], [-7.22, -0.56, 26.72], [-5.6, 0.2, 24.76], [-6.41, -2.1, 24.75], [-4.78, -1.33, 22.77], [-7.21, -0.57, 22.19], [-3.97, -2.83, 20.66], [-6.39, -2.12, 19.95], [-4.99, -1.23, 17.89], [-7.39, -0.65, 18.04], [-2.34, -5.93, 29.33], [-3.15, -8.23, 29.11], [-8.03, -2.86, 27.4], [-3.97, -6.7, 26.72], [-2.34, -5.93, 24.76], [-3.15, -8.23, 24.75], [-8.03, -2.86, 22.77], [-3.96, -6.73, 22.18], [-7.22, -4.41, 20.61], [-3.1, -8.25, 19.79], [-7.79, -3.15, 17.93], [-3.42, -6.67, 17.7]], "relaxed_positions_A": [[-6.5, -4.6, 6.51], [-4.87, -2.3, 6.76], [-6.5, -2.3, 8.83], [-4.88, -4.6, 8.85], [-6.51, -4.6, 11.16], [-4.88, -2.3, 11.16], [-6.53, -2.32, 13.45], [-4.9, -4.62, 13.47], [-6.63, -4.57, 15.81], [-4.92, -2.39, 15.68], [-6.5, 0.0, 6.51], [-4.87, 2.3, 6.76], [-6.5, 2.3, 8.83], [-4.88, -0.0, 8.85], [-6.51, 0.0, 11.16], [-4.88, 2.3, 11.16], [-6.48, 2.32, 13.41], [-4.85, -0.02, 13.45], [-6.41, 0.0, 15.69], [-4.85, 2.26, 15.76], [-3.25, -4.6, 6.51], [-1.62, -2.3, 6.76], [-3.25, -2.3, 8.83], [-8.14, -0.0, 8.85], [-3.25, -4.6, 11.16], [-1.63, -2.3, 11.16], [-3.26, -2.32, 13.41], [-8.13, 0.0, 13.43], [-3.25, -4.53, 15.8], [-1.56, -2.36, 15.64], [-3.25, 0.0, 6.51], [-4.87, -6.91, 6.76], [-6.5, -6.9, 8.83], [-1.63, -0.0, 8.85], [-3.25, 0.0, 11.16], [-4.88, -6.9, 11.16], [-3.26, 2.29, 13.48], [-1.63, -0.0, 13.48], [-3.2, -0.16, 15.83], [-4.98, -6.86, 15.87], [-9.76, -4.6, 6.51], [-8.13, -2.3, 6.76], [-3.25, -6.9, 8.83], [-8.14, -4.6, 8.85], [0.0, 0.0, 11.16], [-8.14, -2.3, 11.16], [-3.28, -6.9, 13.47], [-8.17, -4.6, 13.48], [-0.06, 0.01, 15.84], [-8.19, -2.15, 15.75], [-5.57, -7.43, 29.38], [-3.13, -0.53, 29.16], [-1.5, 0.24, 27.45], [-3.94, 1.0, 26.76], [-5.57, -7.43, 24.81], [-3.13, -0.53, 24.8], [-1.5, 0.24, 22.82], [-3.94, 0.99, 22.18], [-0.7, -1.26, 20.6], [-3.18, -0.51, 19.86], [-1.66, 0.55, 17.99], [-4.28, 1.14, 17.95], [-7.19, -4.37, 29.38], [-4.75, 2.54, 29.16], [-6.38, -5.9, 27.45], [-8.82, -5.13, 26.76], [-7.2, -4.36, 24.81], [-4.75, 2.54, 24.8], [-6.38, -5.9, 22.82], [-8.83, -5.13, 22.19], [-5.54, -7.46, 20.62], [-4.73, 2.51, 20.06], [-6.02, -6.02, 18.07], [-8.4, -5.41, 17.96], [-0.69, -1.3, 29.38], [-1.5, -3.6, 29.16], [-6.38, 1.77, 27.45], [-2.31, -2.06, 26.76], [-0.69, -1.3, 24.81], [-1.5, -3.6, 24.8], [-6.38, 1.77, 22.82], [-2.3, -2.05, 22.22], [-5.59, 0.22, 20.61], [-1.49, -3.57, 20.09], [-6.68, 1.88, 17.73], [-2.5, -2.15, 17.86], [-3.94, -2.83, 29.38], [-4.75, -5.13, 29.16], [-3.13, -4.37, 27.45], [-5.57, -3.6, 26.76], [-3.94, -2.83, 24.81], [-4.75, -5.13, 24.8], [-3.12, -4.37, 22.82], [-5.59, -3.59, 22.24], [-2.31, -5.91, 20.68], [-4.77, -5.12, 20.19], [-3.15, -4.39, 18.44], [-5.41, -3.6, 18.02], [-5.57, 0.24, 29.38], [-6.38, -2.06, 29.16], [-4.75, -1.3, 27.45], [-7.19, -0.53, 26.76], [-5.57, 0.24, 24.81], [-6.38, -2.06, 24.8], [-4.75, -1.3, 22.82], [-7.18, -0.54, 22.23], [-3.95, -2.8, 20.69], [-6.38, -2.09, 20.02], [-4.94, -1.24, 17.9], [-7.33, -0.61, 18.08], [-2.31, -5.9, 29.38], [-3.13, -8.2, 29.16], [-8.01, -2.83, 27.45], [-3.94, -6.67, 26.76], [-2.31, -5.9, 24.81], [-3.13, -8.2, 24.8], [-8.01, -2.83, 22.82], [-3.94, -6.68, 22.23], [-7.19, -4.38, 20.64], [-3.1, -8.19, 19.9], [-7.83, -3.07, 17.96], [-3.51, -6.64, 17.75]], "largest_force_eV_per_A": 0.05}, "run_times": ["structure search with the learned potential PET-MAD and D3 (122 atoms): 177 s on 16 vCPUs (AMD EPYC).", "r²SCAN+rVV10 relaxation of a slab in our DFT code, 7 runs (50 to 122 atoms): 60 to 308 s each on 16 vCPUs (Intel Xeon).", "r²SCAN+rVV10 single point of a slab in our DFT code, 7 runs (50 to 122 atoms): 49 to 422 s each on 16 vCPUs (AMD EPYC, Intel Xeon)."]}